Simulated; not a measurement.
{"formula": "TlInP2Se6", "space_group": "P-1", "property": "relaxed structure and ground state", "method": {"name": "r²SCAN+rVV10", "program": "dft", "spin_orbit_shift_from": {"band gap": "r²SCAN+rVV10+SOC", "formation energy": "r²SCAN+rVV10+SOC"}, "in_general": "The crystal is relaxed with density functional theory in a plane-wave PAW code, using r²SCAN+rVV10, with spin. That is r²SCAN, a meta-GGA functional, with the nonlocal rVV10 term for dispersion forces. DFT starts from a learned potential's guess (PET-MAD or PET-OMat) where that lies near the starting structure, and from the starting structure too where the guess goes far. A few collinear magnetic orders are tried wherever a moment survives, and the relaxation keeps the starting symmetry unless such an order lowers it. All this is at 0 K, for perfectly ordered crystals, without zero-point energy, spin–orbit coupling or a Hubbard U."}, "values": {"volume_Å3_per_atom": 26.65, "density_g_per_cm3": 5.33, "formation_energy_eV_per_atom": -0.37, "cohesive_energy_eV_per_atom": 3.2, "band_gap_eV": 1.77, "least_direct_gap_eV": 1.86, "formation_energy_with_spin_orbit_eV_per_atom": -0.354, "band_gap_with_spin_orbit_eV": 1.74, "magnetic_order": "none"}, "structure": {"cell": {"a": 6.47, "b": 7.585, "c": 12.169, "alpha": 100.61, "beta": 93.65, "gamma": 113.3}, "sites": [["Tl", "2i", 0.185, 0.3244, 0.0385], ["In", "2i", 0.293, 0.0689, 0.5919], ["P", "2i", 0.0689, 0.6562, 0.2958], ["P", "2i", 0.1996, 0.9485, 0.2458], ["Se", "2i", 0.0545, 0.2848, 0.5383], ["Se", "2i", 0.0944, 0.9788, 0.7758], ["Se", "2i", 0.2003, 0.5556, 0.8321], ["Se", "2i", 0.3292, 0.9146, 0.0897], ["Se", "2i", 0.3585, 0.5775, 0.3152], ["Se", "2i", 0.4685, 0.1587, 0.3898]], "relaxed_in": "r²SCAN+rVV10", "starting_structure": "a measured one from the Crystallography Open Database", "before_relaxation": {"space_group": "P-1", "cell": {"a": 6.431, "b": 7.5, "c": 12.124, "alpha": 100.55, "beta": 93.74, "gamma": 113.45}, "sites": [["Tl", "2i", 0.1888, 0.3281, 0.0387], ["In", "2i", 0.2938, 0.0696, 0.5937], ["P", "2i", 0.066, 0.6531, 0.2967], ["P", "2i", 0.1999, 0.946, 0.2467], ["Se", "2i", 0.0563, 0.285, 0.5373], ["Se", "2i", 0.0946, 0.9807, 0.7765], ["Se", "2i", 0.2043, 0.5604, 0.8306], ["Se", "2i", 0.329, 0.9095, 0.0897], ["Se", "2i", 0.3573, 0.5744, 0.3171], ["Se", "2i", 0.4689, 0.1586, 0.39]]}}, "measured": ["Measured at 175 K: a = 6.431 Å, b = 7.500 Å, c = 12.124 Å, α = 100.55°, β = 93.74° and γ = 113.45° (McGuire et al., Chemistry of Materials, 2005; COD 4000513). The relaxed volume is 2.2% larger. In the measured cell, the relaxed fractional coordinates put every atom within 0.05 Å of its measured place."], "notes_on_the_results": {"notes": ["Relaxed TlInP₂Se₆: space group P-1, 20 atoms in the primitive cell, 26.65 Å³ per atom, 5.33 g/cm³", "Neighbours: Tl has 7 Se at 3.21 to 3.72 Å [1 more Se at 3.86 Å]. In has 6 Se at 2.71 to 2.86 Å [InSe₆ octahedron, angles 81 to 101°]. P1 and P2 have 3 Se at 2.14 to 2.25 Å and 1 P at 2.25 Å. Se1 and Se6 have 1 P at 2.24 to 2.25 Å and 2 In at 2.76 to 2.86 Å. Se2 has 1 P at 2.19 Å, 1 In at 2.71 Å (P–Se–In 102°) and 2 Tl at 3.58 and 3.59 Å. Se3 has 1 P at 2.14 Å and 2 Tl at 3.30 and 3.36 Å. Se4 has 1 P at 2.14 Å and 2 Tl at 3.21 and 3.72 Å. Se5 has 1 P at 2.19 Å, 1 In at 2.71 Å (P–Se–In 102°) and 1 Tl at 3.42 Å. The shortest Tl–P distance is 3.83 Å and In–In 3.92 Å.", "DFT ends in this structure both from the starting structure and from a learned potential's guess.", "Formation energy: −0.370 eV per atom, from hcp Tl (space group P6_3/mmc), fcc In (space group Fm-3m), black P (space group Cmce; measured enthalpies usually start from red P or else from white P, which lies higher) and trigonal Se (space group P3_121).", "Magnetism: no moments survive from a start with parallel spins.", "Band gap (r²SCAN+rVV10): 1.77 eV, indirect, from a point near k = (0.43, −0.39, 0.52) to a point near k = (0, −0.09, 0.4). The least direct gap is 1.86 eV, at a point near k = (−0.46, 0.35, 0.39). Here k is in the reciprocal axes of the conventional cell.", "Band gap in r²SCAN+rVV10, with spin–orbit coupling: 1.74 eV, against 1.77 eV without it. With it the least direct gap is 1.82 eV.", "In r²SCAN+rVV10 the coupling raises the formation energy by 0.016 eV per atom, to −0.354."]}, "run_times": {"this_calculation": ["r²SCAN+rVV10 single point, 3 runs (20 atoms, 18 k-points): from 7 s to 9 s (spin-polarised) on 16 vCPUs (AMD EPYC), summing to 25 s.", "r²SCAN+rVV10 relaxation, 3 runs (20 atoms): from 17 s (18 k-points, 5 steps) to 44 s (18 k-points, 10 steps) on 16 vCPUs (Intel Xeon), summing to 1.7 min.", "r²SCAN+rVV10 single point with band energies, 3 runs (20 atoms, 18 k-points): from 19 s (bands at 105 k-points) to 56 s (bands at 88 k-points) on 16 vCPUs, summing to 1.8 min.", "r²SCAN+rVV10+SOC single point with band energies (20 atoms, 18 k-points, bands at 16 k-points): 47 s on 16 vCPUs (Intel Xeon).", "Together these used 74 vCPU-minutes."]}}